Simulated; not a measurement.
{"formula": "Ag(O2)F", "space_group": "C222_1", "property": "effective masses", "method": {"name": "r²SCAN without spin–orbit coupling or phonons, as the bare bands' conductivity masses, averaged over each edge's carriers at 300 K", "program": "The DFT code and BoltzTraP2 26.3.1", "known_error": "We have no test on magnets or on bands as narrow as its electrons' and holes', whose masses depend strongly on the functional, and whose real carriers often hop as small polarons."}, "notes": ["A carrier's mass is the harmonic mean over directions.", "The distance to the next band is the least at one k-point, among the states within 0.1 eV of the edge.", "The moments are held in their order, which a real crystal may have lost at 300 K. Another order, even of nearly the same energy, can halve or double a heavy mass.", "Coordinates of k are in the reciprocal axes of the conventional cell.", "The remaining notes are on the crystal's structure and ground state.", "Where the moments lie on non-metals, the gap in r²SCAN can be far narrower than a hybrid functional's.", "r²SCAN can choose the wrong magnetic order, or give one to a crystal that really has none."], "caution": "Some of these results are doubtful; see the notes after them.", "structure": {"cell": {"a": 4.325, "b": 12.856, "c": 4.155}, "sites": [["Ag", "4b", 0, 0.1715, 0.25], ["O", "8c", 0.242, 0.0458, 0.546], ["F", "4b", 0, 0.7463, 0.25]], "relaxed_in": "r²SCAN", "starting_structure": "a calculated one from the Open Quantum Materials Database"}, "values": {"electron_mass_mₑ": 7.3, "electron_masses_by_direction_mₑ": {"along c": 4.7, "along a": 9.4, "along b": 11}, "electron_density_of_states_mass_mₑ": 9.8, "effective_density_of_conduction_states_at_300_K_per_cm3": 7.7e+20, "conduction_bottom_at": "near k = (0, 0.65, 0.44)", "distance_to_the_next_conduction_band_of_its_spin_eV": 0.18, "hole_mass_mₑ": 6.1, "hole_masses_by_direction_mₑ": {"along a": 4.2, "along c": 4.8, "along b": 25}, "hole_density_of_states_mass_mₑ": 16, "effective_density_of_valence_states_at_300_K_per_cm3": 1.6e+21, "valence_top_at": "near k = (0.22, 0.59, 0.17)", "distance_to_the_next_valence_band_of_its_spin_eV": 0.01}, "ground_state": {"method": "r²SCAN", "program": "dft", "energy_above_hull_meV_per_atom": 69, "magnetic_order": "antiferromagnetic"}, "notes_on_the_results": {"notes": ["The valence band comes within 0.02 eV of its top at a point near k = (0.23, 0.56, 0.17) too.", "The gap of these bands, 1.21 eV, is well under HSE06's, 2.32, so their edges may be other states than the real ones, or have other shapes.", "The remaining notes are on the crystal's structure and ground state.", "The crystal's relaxation began in space group P2_1 with 8 atoms in the primitive cell, and ended within 0.03 Å of the higher symmetry of space group C222_1.", "Only estimates put some other structures of this formula higher, so one may still be lower. They rest partly on a stored DFT result in the DFT code's r²SCAN+D3, shifted by a fit to the scale of the DFT code's r²SCAN, and partly on a structure that a learned potential relaxed, and DFT didn't."]}, "run_times": {"this_property": ["r²SCAN single point with band energies, 5 runs (8 atoms, 324 k-points, spin-polarised): from 13 s (bands at 2 k-points) to 28 s (bands at 242 k-points) on 16 vCPUs (AMD EPYC), summing to 1.9 min.", "BoltzTraP2, band interpolation and Boltzmann transport (8 atoms, 10 bands, 512 irreducible k-points): 6 s on 4 vCPUs (AMD EPYC).", "Together these used 31 vCPU-minutes."]}}